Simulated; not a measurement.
{"formula": "SrLu2O4", "space_group": "Pnma", "property": "Seebeck coefficient against doping and temperature", "of": {"carriers": "holes"}, "method": {"name": "Boltzmann equation at a constant relaxation time, on HSE06's bands with spin–orbit coupling, as our own script fitted them to its levels and r²SCAN's", "program": "The DFT code and BoltzTraP2 26.3.1", "known_error": "In our only tests with gaps over 1 eV in r²SCAN, on three oxides and TiCoSb, whose gaps reach 2.2 eV, it fell short of all 14 measured coefficients, typically by a third."}, "notes": ["BoltzTraP2 interpolated the bands from 122 k-points that symmetry leaves distinct, and misses further points near the edges by about 1 meV.", "Each mass is that of one parabolic band with as many holes and the same conductivity or Seebeck coefficient.", "The values without an axis are for grains of all orientations side by side.", "While one sign of carrier conducts, the coefficient depends on how the relaxation time changes with energy, and not on its length. The second set of values has scattering in proportion to the density of states, which in doped crystals missed measurements by more, nearly always falling short, and sometimes had the wrong sign.", "Doping only moves the Fermi level in the static crystal's bands, which is crude at 10²¹ per cm³. Phonon drag and polarons are left out, and whether the crystal can be so doped or so heated isn't calculated.", "The remaining notes are on the crystal's structure and ground state.", "The gap in r²SCAN is typically 20 to 30% too narrow, by our tests."], "caution": "Some of these results are doubtful; see the notes after them.", "values": {"net_doping_per_cm3": [1e+18, 1e+19, 1e+20, 1e+21], "seebeck_coefficient_microvolt_per_K": {"300 K": [673, 475, 282, 108], "600 K": [756, 558, 360, 169], "900 K": [800, 601, 403, 209]}, "seebeck_coefficient_with_scattering_by_density_of_states_microvolt_per_K": {"300 K": [593, 396, 210, 68], "600 K": [696, 497, 301, 119], "900 K": [747, 548, 351, 159]}, "seebeck_coefficient_by_axis_microvolt_per_K": {"a": {"300 K": [649, 451, 258, 94], "600 K": [731, 533, 335, 145], "900 K": [772, 574, 376, 180]}, "b": {"300 K": [713, 515, 319, 134], "600 K": [793, 594, 396, 202], "900 K": [832, 634, 435, 239]}, "c": {"300 K": [667, 470, 276, 96], "600 K": [740, 542, 344, 150], "900 K": [781, 582, 384, 188]}}, "conductivity_over_relaxation_time_1e18_per_ohm_m_s": {"300 K": [0.011, 0.11, 1.0, 9.7], "600 K": [0.0087, 0.087, 0.86, 7.9], "900 K": [0.0069, 0.069, 0.68, 6.3]}, "conductivity_over_relaxation_time_by_axis_1e18_per_ohm_m_s": {"a": {"300 K": [0.01, 0.1, 1.0, 7.8], "600 K": [0.0071, 0.071, 0.7, 5.8], "900 K": [0.005, 0.05, 0.49, 4.3]}, "b": {"300 K": [0.0081, 0.081, 0.85, 9.9], "600 K": [0.0091, 0.092, 0.92, 9.3], "900 K": [0.0085, 0.085, 0.85, 8.3]}, "c": {"300 K": [0.013, 0.13, 1.3, 11], "600 K": [0.0098, 0.098, 0.97, 8.4], "900 K": [0.0072, 0.071, 0.71, 6.3]}}, "fermi_level_below_the_valence_band_top_eV": {"300 K": [-0.13, -0.07, -0.01, 0.08], "600 K": [-0.33, -0.21, -0.09, 0.05], "900 K": [-0.55, -0.37, -0.19, 0.0]}, "conductivity_mass_in_electron_masses": {"300 K": [2.7, 2.7, 2.7, 2.9], "600 K": [3.2, 3.2, 3.3, 3.6], "900 K": [4.1, 4.1, 4.1, 4.5]}, "seebeck_mass_in_electron_masses": {"300 K": [4.0, 4.0, 4.1, 4.0], "600 K": [3.8, 3.8, 3.8, 3.7], "900 K": [3.6, 3.6, 3.6, 3.5]}, "highest_power_factor_over_relaxation_time_1e10_W_per_m_K2_s": {"300 K": 13, "600 K": 23, "900 K": 27}, "doping_at_that_power_factor_per_cm3": {"300 K": 5e+20, "600 K": 9e+20, "900 K": 1e+21}, "seebeck_coefficient_at_that_power_factor_microvolt_per_K": {"300 K": 154, "600 K": 175, "900 K": 209}, "gap_of_these_bands_eV": 5.28}, "structure": {"cell": {"a": 9.965, "b": 3.331, "c": 11.73}, "sites": [["Sr", "4c", 0.2462, 0.25, 0.1508], ["Lu", "4c", 0.0739, 0.25, 0.3883], ["Lu", "4c", 0.0786, 0.25, 0.8912], ["O", "4c", 0.0757, 0.25, 0.5762], ["O", "4c", 0.2902, 0.25, 0.8306], ["O", "4c", 0.3776, 0.25, 0.521], ["O", "4c", 0.4816, 0.25, 0.2832]], "relaxed_in": "r²SCAN", "starting_structure": "a calculated one from the Open Quantum Materials Database"}, "ground_state": {"method": "r²SCAN", "program": "dft", "energy_above_hull_meV_per_atom": 0, "magnetic_order": "none"}, "notes_on_the_results": {"notes": ["The bands are r²SCAN's, corrected by a fit to HSE06's own levels at 50 k-points. Near the edges the fit misses a point that is left out of it by about 10 meV, on average.", "The bands have a gap of 5.28 eV, against a gap of 3.87 eV in r²SCAN with spin–orbit coupling.", "Within 0.3 eV of their top, the valence bands have maxima at Γ (one valley), at the zone-boundary point k = (0.5, 0, 0) (one valley, 0.04 eV lower), at Γ (one valley, 0.08 eV lower), at Γ (one valley, 0.13 eV lower) and further off at other points. Here k is in the reciprocal axes of the conventional cell. Near the valence band's top the fit misses one of HSE06's own levels by 29 meV, so a valley there may be only the fit's, and the holes' masses and coefficients may be well off. Valleys with a barrier of under 15 meV between them count as one.", "The highest power factor is sought among the dopings of 10¹⁷ to 10²¹ per cm³ that give the coefficient the carriers' own sign, and leave the Fermi level within 0.5 eV of the gap. At 900 K it is still rising at one of those limits.", "The remaining notes are on the crystal's structure and ground state.", "Learned potentials relaxed some other structures of this formula and put them higher, and DFT didn't calculate them, so one may still be lower."]}, "run_times": {"this_property": ["r²SCAN+SOC single point with band energies, 7 runs (28 atoms, 24 k-points): from 15 s (bands at 3 k-points) to 92 s (bands at 28 k-points) on 16 vCPUs, summing to 6.8 min.", "Gaussian-process model of a hybrid's correction to the bands, 4 runs: 2 to 3 s each on 4 vCPUs (AMD EPYC), summing to 9 s.", "HSE06+SOC single point with band energies, 7 runs (28 atoms, 12 k-points, bands at 6 k-points, light settings): 3.2 to 5.6 min each on 32 vCPUs (Intel Xeon), summing to 30 min.", "BoltzTraP2, band interpolation and Boltzmann transport (28 atoms, 34 bands, 122 irreducible k-points): 8 s on 4 vCPUs (AMD EPYC).", "BoltzTraP2, band interpolation and search for valleys (28 atoms, 34 bands, 122 irreducible k-points): 3 s on 4 vCPUs (AMD EPYC).", "Together these used 18 vCPU-hours."]}}